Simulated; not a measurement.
{"formula": "ZrTiMo14", "space_group": "Cmmm", "property": "electric field gradients and quadrupole couplings", "method": {"name": "r²SCAN", "program": "dft", "known_error": "In our tests on 74 crystals, 83 quadrupole couplings of various elements lay typically 10% from the measured ones, and within 25% four times in five, though small ones can be far off."}, "notes": ["The gradients are for atoms at rest. Vzz is the tensor's principal value of largest size. A coupling is the size of eQVzz/h, for the isotope's tabulated quadrupole moment Q (Stone, IAEA, INDC(NDS)-0833, 2021). A site's number counts its element's sites in the structure's order."], "caution": "Some of these results are doubtful; see the notes after them.", "values": {"sites": {"Zr": {"Vzz_1e21_V_per_m2": null}, "Ti": {"Vzz_1e21_V_per_m2": -0.36, "asymmetry": 0.77, "Vzz_axis": "along b", "isotope": "49Ti", "quadrupole_coupling_size_MHz": 2.15, "highest_NQR_line_MHz": 0.431}, "Mo1": {"Vzz_1e21_V_per_m2": 0.86, "asymmetry": 0.68, "isotope": "95Mo", "quadrupole_coupling_size_MHz": 0.458, "highest_NQR_line_MHz": 0.128}, "Mo2": {"Vzz_1e21_V_per_m2": -0.31, "asymmetry": 0.2, "isotope": "95Mo", "quadrupole_coupling_size_MHz": 0.163, "highest_NQR_line_MHz": 0.049}, "Mo3": {"Vzz_1e21_V_per_m2": 5.13, "asymmetry": 0.12, "isotope": "95Mo", "quadrupole_coupling_size_MHz": 2.73, "highest_NQR_line_MHz": 0.817}, "Mo4": {"Vzz_1e21_V_per_m2": -1.01, "asymmetry": 0.85, "isotope": "95Mo", "quadrupole_coupling_size_MHz": 0.539, "highest_NQR_line_MHz": 0.146}, "Mo5": {"Vzz_1e21_V_per_m2": null}, "Mo6": {"Vzz_1e21_V_per_m2": 2.39, "asymmetry": 0.64, "isotope": "95Mo", "quadrupole_coupling_size_MHz": 1.27, "highest_NQR_line_MHz": 0.357}}}, "structure": {"cell": {"a": 6.332, "b": 8.976, "c": 8.975}, "sites": [["Zr", "2a", 0, 0, 0], ["Ti", "2b", 0.5, 0, 0], ["Mo", "2c", 0.5, 0, 0.5], ["Mo", "2d", 0, 0, 0.5], ["Mo", "4e", 0.25, 0.25, 0], ["Mo", "4f", 0.25, 0.25, 0.5], ["Mo", "8n", 0, 0.2519, 0.2513], ["Mo", "8o", 0.2522, 0, 0.2583]], "relaxed_in": "r²SCAN", "starting_structure": "a calculated one from the Alexandria database"}, "ground_state": {"method": "r²SCAN", "program": "dft", "energy_above_hull_meV_per_atom": 39, "magnetic_order": "none"}, "notes_on_the_results": {"notes": ["In 10²¹ V/m², Vzz comes out as +0.5 (asymmetry 0.53) at Zr and +0.66 (asymmetry 0.76) at Mo5. That isn't given as a value, since it changes much with the k-points.", "At Ti, a coarser mesh of k-points changes the gradient by 16%.", "At Mo1, Mo2, Mo3, Mo4 and Mo6, a coarser mesh of k-points may change the gradient by up to a quarter, or by 0.04 × 10²¹ V/m² where it is small.", "Where the asymmetry is near 1, Vzz's sign and axis say little."]}, "run_times": {"this_property": ["r²SCAN single point with electric field gradients, 2 runs (16 atoms): 17 s (360 k-points) and 20 s (768 k-points) on 16 vCPUs (AMD EPYC)."]}}